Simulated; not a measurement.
{"series": "The residual resistivity of ZrN (rock salt) with defects, about 12 for each 100 of all the crystal's sites", "what_changes": "the defect", "about": "These values are gathered from the members' own records, and the series may have further members that aren't given here. A pair of members is compared in the methods that have both. The methods disagree on it if two put it in opposite orders, each by more than any stated margin, and it's otherwise too close to tell if one is within that margin. Signs are counted likewise. A percentage is null where the mean size is within the margin. Agreement between methods doesn't show that they're right.", "quantities": [{"quantity": "the residual resistivity, in µΩ·cm", "methods_and_checks": ["The Kubo–Greenwood formula on plane-wave DFT in VASP, with our own extrapolation from an added scattering rate η to none, in three random supercells of about 200 sites, with their atoms at rest after relaxations by a learned potential and then PBEsol. The cells' scatter leaves a value unsure by several per cent or more, in all the methods alike, so close members' order is unsure. We didn't calculate whether a crystal would hold so much disorder. We compared about 680 of our results with about 3 defects for each 100 sites, in PBEsol, with the dilute limit by another method and program, which they needn't match exactly. In hosts with ample carriers, about 530 defects with no spin gave a median of 0.99 times that limit, with four fifths between 0.78 and 1.22 times, and all between 0.3 and 2.5. Another 70 weak scatterers, whose limit is under 5 µΩ·cm, gave 0.8 to 2.3 times, and 34 that were run with spin 0.2 to 1.9. In semimetals and other hosts with few carriers, 46 gave 0.1 to 3.3 times. That leaves out the cases that we call unresolved and ten whose guests lay in another place, and no larger amount was compared. The functionals share these errors, so their spread is no bound on them. This method narrowly passed its lab check on crystals. r²SCAN (or PBEsol, for three with moments) was off by a factor of 1.32 on average, where our limit for passing is 1.35, against the measured residual resistivities of 21 crystals with 2 to 26% of vacancies or solutes. It gave 0.6 to 1.3 times the measured value, but 3.5 times for one nitride whose perfect crystal is unstable. It put in the right order all ten pairs that differ only in amount, and whose measured values differ by over 20%. None had interstitials or exchanged atoms, and none was of NiAl, TiN, Ru, Mo, Rh or Ir."], "members": [{"member": "Al on sites of Zr", "r²SCAN": 77.1, "PBEsol": 72.3, "LDA": 72.5}, {"member": "B on sites of N", "r²SCAN": 29.8, "PBEsol": 32.8, "LDA": 32.9}, {"member": "C on sites of N", "r²SCAN": 7.4, "PBEsol": 7.0, "LDA": 6.9}, {"member": "Cl on sites of N", "r²SCAN": 83.4, "PBEsol": 77.0, "LDA": 76.7}, {"member": "Cu on sites of Zr", "note": "In the relaxation up to 11% of a cell's atoms on sites moved by over 0.6 Å, so the lattice has partly rebuilt itself, and the name says only how it began. A relaxation stopped early, with forces of up to 0.22 eV/Å and pressures of up to 0.2 GPa.", "r²SCAN": 242.0, "PBEsol": 225.0, "LDA": 224.0}, {"member": "F on sites of N", "note": "In the relaxation up to 15 of a cell's atoms on sites moved by over 0.6 Å, so many of its defects may have changed their form, and the name says only how they began.", "r²SCAN": 126.0, "PBEsol": 123.0, "LDA": 123.0}, {"member": "H on sites of N", "r²SCAN": 154.0, "PBEsol": 149.0, "LDA": 149.0}, {"member": "Mo on sites of Zr", "r²SCAN": 256.0, "PBEsol": 201.0, "LDA": 197.0}, {"member": "O on sites of N", "r²SCAN": 23.6, "PBEsol": 21.6, "LDA": 21.3}, {"member": "Ru on sites of Zr", "note": "Above about 300 µΩ·cm, localisation and the functionals' too small gaps matter, so the true value may be far higher.", "r²SCAN": 385.0, "PBEsol": 346.0, "LDA": 344.0}, {"member": "S on sites of N", "r²SCAN": 49.7, "PBEsol": 46.7, "LDA": 46.9}, {"member": "Si on sites of Zr", "note": "In the relaxation up to 12% of a cell's atoms on sites moved by over 0.6 Å, so the lattice has partly rebuilt itself, and the name says only how it began.", "r²SCAN": 173.0, "PBEsol": 162.0, "LDA": 161.0}, {"member": "Ta on sites of Zr", "note": "Spin–orbit coupling, which these values lack, could matter for so weak a scatterer, as the cells have 5d atoms. We haven't sized it here, but in our other runs it raised some such defects' resistivities in other hosts by half or more.", "r²SCAN": 8.2, "PBEsol": 7.1, "LDA": 7.2}, {"member": "Ti on sites of Zr", "r²SCAN": 4.9, "PBEsol": 4.6, "LDA": 4.7}, {"member": "W on sites of Zr", "r²SCAN": 118.0, "PBEsol": 98.8, "LDA": 97.9}, {"member": "vacancies on sites of N", "r²SCAN": 138.0, "PBEsol": 135.0, "LDA": 135.0}, {"member": "vacancies on sites of Zr", "note": "In r²SCAN the cells differ so much that the value is over 15% unsure. In r²SCAN, PBEsol and LDA the cells have so few levels near the Fermi level that the extrapolation is doubtful. Above about 300 µΩ·cm, localisation and the functionals' too small gaps matter, so the true value may be far higher. It may even be an insulator, for which this method gives a finite value too.", "r²SCAN": 1680.0, "PBEsol": 1590.0, "LDA": 1570.0}], "agreement": {"margin": 2.0, "all methods": {"on_each_member's_sign": {"agree": 17, "disagree": 0}, "on_each_pair's_order": {"agree": 134, "disagree": 1, "too_close_to_tell": 1}}, "PBEsol against r²SCAN": {"on_each_member's_sign": {"agree": 17, "disagree": 0}, "on_each_pair's_order": {"agree": 134, "disagree": 1, "too_close_to_tell": 1}, "mean_difference": -15.1, "mean_absolute_difference_as_percent_of_the_mean_size": 7.4, "mean_absolute_difference_in_changes_between_members_as_percent_of_their_mean_size": 7.8}, "LDA against r²SCAN": {"on_each_member's_sign": {"agree": 17, "disagree": 0}, "on_each_pair's_order": {"agree": 134, "disagree": 1, "too_close_to_tell": 1}, "mean_difference": -16.8, "mean_absolute_difference_as_percent_of_the_mean_size": 8.2, "mean_absolute_difference_in_changes_between_members_as_percent_of_their_mean_size": 8.9}}}]}